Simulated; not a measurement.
{"formula": "CaMgIn", "space_group": "P-62m", "property": "Bader charges", "method": {"name": "r²SCAN, with Bader's analysis of the density", "program": "our DFT code", "known_error": "In our tests on over 100 crystals, our DFT code's and VASP's mean charges of an element differed by 0.01 e in the median, and by about 0.3 e at most, in perchlorates, where our DFT code's match a calculation with all the electrons."}, "notes": ["Sites are numbered by element in the order of the structure's list, and are given only where an element's atoms differ by 0.05 e or more.", "A Bader charge is not an oxidation state: in a salt it's usually smaller, and in an alloy it also counts how the atoms share the space.", "Our own script averages the atoms' charges, and gives any maximum of the density on a bond between two like atoms of a non-metal or metalloid to those atoms.", "Electrons between the atoms, as in an electride, count as an atom's unless the density has a maximum there."], "values": {"mean_charges_e": {"Ca": 1.31, "Mg": 1.19, "In": -2.5}, "charges_of_unlike_sites_e": {"In1": -2.67, "In2": -2.41}, "mean_basin_volumes_Å3": {"Ca": 15.9, "Mg": 11.9, "In": 52.9}}, "structure": {"cell": {"a": 8.494, "c": 3.874}, "sites": [["Ca", "3f", 0.3909, 0, 0], ["Mg", "3g", 0.727, 0, 0.5], ["In", "1a", 0, 0, 0], ["In", "2d", "1/3", "2/3", 0.5]], "relaxed_in": "r²SCAN", "starting_structure": "a calculated one from the Open Quantum Materials Database"}, "ground_state": {"method": "r²SCAN", "program": "our DFT code", "energy_above_hull_meV_per_atom": 0, "magnetic_order": "none"}, "run_times": {"this_property": ["Our DFT code, r²SCAN single point with Bader charges (9 atoms, 468 k-points): 33 s on 4 vCPUs (AMD EPYC)."]}}